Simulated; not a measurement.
{"formula": "NiPtCl6", "space_group": "P-31c", "property": "refractive index and optical absorption", "method": {"name": "r²SCAN+U+rVV10 by independent particles, moved to HSE06's gap, without excitons, local fields, phonons or spin–orbit coupling", "program": "dft", "known_error": "We have no test on magnets, and in our tests on 54 other crystals with direct gaps over 1.2 eV, it missed the refractive index measured below the gap by 3% on average."}, "notes": ["In a magnet one shift for all transitions is crude, and those within an ion's own shell, which colour many such crystals, are missing. Local fields would lower the index and the absorption most for light polarised perpendicular to its layers. In our tests on four layered semiconductors, that index less the one within the layers was 0.2 to 0.6 too high, so a large birefringence may be half the real one, and a small one many times too small or of the wrong sign. If p, d or f levels of Pt form a band edge, spin–orbit coupling mixes them, which can brighten a weak or forbidden transition, though not one that parity forbids, and can shrink the spread between polarisations.", "The onsets share the error of HSE06's gap. In our tests on 44 magnetic insulators of 3d metals, HSE06 missed the measured gap, mostly an edge of absorption, by 0.7 eV on average, and was usually too wide.", "Coordinates of k are in the reciprocal axes of the conventional cell.", "The remaining notes are on the crystal's structure and ground state.", "In our tests on five chlorides and bromides, the gap in r²SCAN with a U was up to 1.5 eV too narrow.", "r²SCAN+U+rVV10 can choose the wrong magnetic order, or give one to a crystal that really has none."], "values": {"refractive_index_at_long_wavelengths": 2.15, "electronic_permittivity": 4.64, "refractive_index_at_589_nm": 2.27, "refractive_index_at_589_nm_by_polarisation": {"across c": 2.29, "along c": 2.21}, "birefringence_at_long_wavelengths": 0.066, "birefringence_at_589_nm": 0.08, "abbe_number": 12, "onset_of_direct_absorption_at_1_per_μm_eV": 3.34, "onset_above_band_gap_eV": 0.05, "onset_of_direct_absorption_at_10_per_μm_eV": 3.51, "direct_absorption_at_589_nm_per_μm": 0, "efficiency_of_an_ideal_solar_cell_0.5_μm_thick_by_direct_absorption_percent": 2.1}, "structure": {"cell": {"a": 6.008, "c": 11.333}, "sites": [["Ni", "2a", 0, 0, 0.25], ["Pt", "2c", "1/3", "2/3", 0.25], ["Cl", "12i", 0.0217, 0.3425, 0.1323]], "relaxed_in": "r²SCAN+U+rVV10 (U = 2.4 eV on Ni)", "starting_structure": "a guess, made by putting other elements into another crystal's structure, and relaxing or resizing it with learned potentials"}, "ground_state": {"method": "r²SCAN+U+rVV10", "program": "dft", "energy_above_hull_meV_per_atom": 0, "magnetic_order": "antiferromagnetic"}, "notes_on_the_results": {"notes": ["Every transition is moved up by 1.05 eV, which makes the least direct gap 3.30 eV, as in HSE06. That is also its band gap, to within 0.02 eV.", "The transition across r²SCAN+U+rVV10's least direct gap, at a point near k = (0.45, −0.21, 0.37), is forbidden or nearly so: its Kane energy 2|p|²/m is under 0.01 eV. The first transition at that point whose mean Kane energy is 1 eV or more lies 1.59 eV higher.", "Some polarisation reaches 1 per μm at 3.33 eV, and at 3.42 eV all of them do, a spread of 0.10 eV. By axis, it is first reached at 3.33 eV across c and 3.42 eV along c.", "Up to 10 eV, the mean ε₂, smoothed by 0.1 eV, has peaks of 4.2 at 4.3 eV, 6.3 at 5.0 eV, 4.7 at 5.9 eV and 4.7 at 6.7 eV."]}, "run_times": {"this_property": ["HSE06 single point with band energies (16 atoms, 32 k-points, bands at 4 k-points, spin-polarised): 92 s on 16 vCPUs (AMD EPYC).", "r²SCAN+U+rVV10 single point with independent-particle optics (16 atoms, 144 k-points, 165 bands, k·p interpolation between the k-points, spin-polarised): 56 s on 16 vCPUs (AMD EPYC).", "r²SCAN+U+rVV10 single point with independent-particle optics (16 atoms, 144 k-points, 1 k-point for the optics, 47 empty bands, spin-polarised): 44 s on 16 vCPUs (AMD EPYC).", "Together these used 51 vCPU-minutes."]}}